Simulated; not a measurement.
{"formula": "CaPt2Sn2", "space_group": "P2_1/m", "property": "optical response and colour of a metal", "method": {"name": "r²SCAN", "program": "dft", "known_error": "In our tests on 21 metals, its reflectance near 633 nm missed the measured one by 4 percentage points in the median, but by 19 to 28 in copper, TiN and AuAl₂, and in an earlier test by 38 in VN."}, "notes": ["The spectrum is that of independent particles, without local fields or spin–orbit coupling. The free electrons' damping isn't calculated, but taken as 0.1 eV. The transitions between bands are smeared by 0.1 eV, and their lifetimes, which would smooth peaks and dips, are left out.", "A reflectance is a flat surface's at normal incidence, and the colour is that of its mirror reflection in daylight. They and ε are means over polarisations. The film is free-standing and has that mean ε, and the sunlight is AM1.5G. The sphere is far smaller than the wavelength, and a value for a range is a mean over photon energy.", "The lowest plasmon is taken as the first energy at which ε₁ rises through zero with an ε₂ under 2, or under 5 if that zero is sharp. The strongest peak of energy loss can lie far higher. Over 8 eV ε₁ often grazes zero, so the plasmon can be many eV wide, and another zero could have counted. Its energy hasn't been tested against measurement."], "structure": {"cell": {"a": 4.775, "b": 4.596, "c": 10.277, "beta": 94.92}, "sites": [["Ca", "2e", 0.2404, 0.25, 0.2435], ["Pt", "2e", 0.2827, 0.25, 0.6292], ["Pt", "2e", 0.8281, 0.25, 0.0047], ["Sn", "2e", 0.3095, 0.25, 0.885], ["Sn", "2e", 0.7589, 0.25, 0.505]], "relaxed_in": "r²SCAN", "starting_structure": "a calculated one, made by putting other elements into a structure from the Materials Project or the Crystallography Open Database and relaxing it with the learned potential PET-OMat"}, "values": {"unscreened_plasma_energy_of_free_electrons_eV": 4.39, "least_unscreened_plasma_energy_over_polarisations_eV": 3.16, "polarisation_of_plasmon_and_onset": "in the direction in which the crystal conducts best", "lowest_plasmon_eV": 12.28, "interband_onset_eV": null, "reflectance_percent": {"450 nm": 52, "550 nm": 64, "633 nm": 68, "650 nm": 68}, "permittivity_at_633_nm": {"ε1": -12, "ε2": 16}, "interband_ε2": {"0.5 eV": 60, "0.75 eV": 54, "1 eV": 38, "1.25 eV": 33, "1.5 eV": 28, "2 eV": 15, "3 eV": 6.3, "5 eV": 6.5}, "plasmonic_quality_−ε1/ε2_at_633_nm": 0.72, "colour_CIELAB": {"L*": 84, "a*": -1, "b*": 11, "C*": 11}, "sunlight_absorbed_by_an_opaque_piece_percent": 35, "daylight_through_a_10_nm_film_percent": 32, "width_of_hyperbolic_range_eV": 0.0, "absorption_of_a_small_sphere_in_water_um2_per_um3": {"400 to 700 nm": 27, "700 to 1350 nm": 4.3}, "mean_interband_ε2_from_800_to_2500_nm": 42}, "ground_state": {"method": "r²SCAN", "program": "dft", "energy_above_hull_meV_per_atom": 35, "magnetic_order": "none"}, "notes_on_the_results": {"notes": ["The free electrons' plasma energy is 4.39 eV (5.2 along b, 4.6 at 6° from a and 3.2 nearly perpendicular to the ab plane). The plasmon is given for light polarised in the direction in which the crystal conducts best. That polarisation's ε₁ first rises through zero at 3.72 eV, but with an ε₂ of 6.4 that is too damped to count as a plasmon. The lowest zero that is sharp, or has little loss, is the plasmon at 12.28 eV.", "For light polarised in the direction in which the crystal conducts best, the ε₂ of the transitions between bands is already over 1 at 0.3 eV, the lowest energy that is looked at, so no onset is given. A clear window, in which it stays under 1 just above the plasmon, is looked for only where the plasmon lies under 5 eV.", "At 633 nm, depending on the polarisation, the reflectance runs from 66 to 70%, a contrast of 4 points.", "The absorption of a small sphere of it in water has no strong, clear peak between 0.5 and 5 eV, but rises to 60 μm² per μm³ by 5 eV. The sphere's plasmon needs ε₁ near −3.5 and a small ε₂.", "From 3.03 eV to 5.55 eV, ε₁ is negative for one polarisation and positive for another, and that is the widest of several such stretches. But to count as hyperbolic it has to be larger in size than ε₂ in both, and no such range is 0.05 eV wide. Within that stretch it comes nearest at 3.24 eV, where ε is −2.1 + 6.5i at 23° from a and 1.8 + 6.7i at 18° from c."]}, "run_times": {"this_property": ["r²SCAN single point with independent-particle optics (10 atoms, 288 k-points, 144-point k-mesh for the optics, 171 bands, k·p interpolation between the k-points): 41 s on 16 vCPUs (AMD EPYC)."]}}